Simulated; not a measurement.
{"property": "core-level binding energies and their shifts (XPS)", "surface": "aminated monoclinic HfO₂(001), with 3.8 bridging NH₂ and 3.8 bridging OH per nm²", "species": "O (oxygen atom), adsorbed whole. It is bonded to 1 Hf and 1 N of the surface. Within the slab 1 Hf–N bond opened.", "structure_from": "r²SCAN+rVV10 in our DFT code relaxed it, after a search with a learned potential. It's the lowest structure found in which the adsorbate stays whole, but the search also met a lower product of a reaction. In that functional it lies at -3.09 eV from the clean slab and the free adsorbate.", "series": ["Core levels after adsorption of single atoms on aminated monoclinic HfO₂(001), with 3.8 bridging NH₂ and 3.8 bridging OH per nm², changing the element", "Core levels after adsorption of OHx on aminated monoclinic HfO₂(001), with 3.8 bridging NH₂ and 3.8 bridging OH per nm², changing the number of H", "Core levels after adsorption of O on monoclinic HfO₂(001), changing how the surface is ended"], "slab": "The slab was cut from the bulk crystal, with 4 trilayers, of which the lowest is held. NH₃ was split on it, at places that were sought with the learned potential PET-MAD and ranked in r²SCAN+rVV10. Its back has the same ending, which is held too. Here its cell has 24 H, 8 N, 65 O and 32 Hf in all, on 1.06 nm², which makes 0.95 of the added species per nm². The clean face is metastable, as a rearranged form of a slab of 128 atoms lies about 0.5 eV lower in r²SCAN+rVV10.", "definition": "A binding energy is the energy that takes one electron out of that atom's core shell, with the other electrons relaxed and the nuclei held, as in the main line of an X-ray photoelectron spectrum (XPS). It counts from the clean face's vacuum level, with the substrate's own lines held where they are on the clean face, as spectra are aligned in practice. A measured spectrum counts from the sample's Fermi level, and so lies several eV lower, so it's the distances between the lines here, the substrate's included, that compare with one. A shift is this line less the other, so that a positive one is a higher binding energy. Its initial-state part is the change in the depth of the shell's Kohn–Sham level without a hole, and its final-state part is the rest, which is negative where the hole is better screened. Satellites, multiplets and vibrations are left out.", "method": "Plane-wave PAW DFT in VASP 6.6.1, in r²SCAN, HSE06 and PBEsol, all on that one structure, with a cutoff of 450 eV, real-space projectors, Gaussian smearing of 0.05 eV, the Γ point, and the Coulomb kernel cut off across the vacuum. The PAW files are H, N_GW, O and Hf_sv_GW. Each energy is the difference of two self-consistent total energies, with and without the hole (ΔSCF). The hole is spherical and has no spin, and the rest of the core is frozen. The runs have no spin. The electron leaves the slab. Our own classical correction turns the thin slab, with a hole in every cell, into a thick solid with one hole. It treats the hole as a charge in a layered dielectric (after Komsa and Pasquarello, Phys. Rev. Lett. 110, 095505, 2013), whose permittivity is the slab's own answer to a field in r²SCAN. With a hole the bands' fillings are held, with few or no empty bands, so VASP's warnings of too few bands and of their order are expected. The energy is minimised until a step gains under 3 meV, or for at most 16 steps (twice, if those still gain over 30), in PBEsol from the ground state's orbitals, and then in each other functional from the last one's. That aims at the state which grows out of the ground state, though where the hole pulls an empty level down, electrons can drift into it. Charges are Bader's, from critic2, and count the hole's own. They're only a rough guide to a shift, since a hole makes its atom's basin swell, and the border between two atoms of one element moves easily. So a species' gain of Bader electrons overstates what the hole draws from the slab, most of all where its atom is bonded to the surface. A bond here is a distance within about 0.4 Å of the sum of two covalent radii.", "scale": "The calculation gives only differences, so each functional is made to match one measured line of each element, which no shift depends on: O 1s at 539.9 eV in H2O gas (as given by Ozaki et al., 2016); Hf 4f7/2 at 14.2 eV from the Fermi level in hafnium (as given by the X-Ray Data Booklet), with HSE06 made to match r²SCAN on HfCl4 gas instead; N 1s at 405.52 eV in NH3 gas (as given by Jana and Herbert, 2023). ", "known_errors": "Our lab check was on OH, water and small molecules on oxides, half of them on TiO₂. r²SCAN missed 14 measured shifts between two lines of one element in one sample by 0.30 eV on average, or 11% of their mean size (HSE06 by 0.31 eV and PBEsol by 0.29 eV), and by 1.1 at most, and had the right sign in 14 of the 14 of 0.2 eV or more. It missed 4 distances between lines of unlike elements by 0.34 eV on average, or 0.16% (HSE06 by 0.26 eV and PBEsol by 0.53 eV), and by 0.5 at most. That met our own marks. It had no case like this one, with such a species on this sort of substrate, so these values' errors may be larger. A transition metal's own line in a compound is less sure: r²SCAN missed 6 measured shifts of Ti, Cr, Fe and Co between gases by 0.45 eV on average, or 18% (HSE06 by 0.30 eV). The scale of Hf is set in a metallic crystal, and carries over to other materials less well. On such scales r²SCAN's binding energies of gases were off from measurements by -0.1 to +0.1 eV for Sn, -1.2 to -0.3 eV for Ti, -1.1 to -0.3 eV for Cr, +0.3 to +0.4 eV for Fe and +0.2 to +0.9 eV for Co (at most 0.3%), and no other element was tested. A distance between such a line and another element's has that error too, and shifts between like compounds should be surer. On the molecules by which we chose the PAW files, r²SCAN's shifts differed on average from those of all-electron PySCF, whose whole core relaxes, by 0.03 eV for O (2%; 8 molecules; 0.05 eV in the final-state part alone), 0.04 eV for Hf (2%; 3 molecules; 0.25 eV in the final-state part alone) and 0.04 eV for N (1%; 8 molecules; 0.02 eV in the final-state part alone). In tests on a few insulators and semiconductors, a line moved by 0.03 eV on average and 0.16 at most with the holes twice as far apart, at the same coverage (21 holes, in PBEsol); by 0.03 eV on average and 0.10 at most with a thicker slab (9 holes, in PBEsol); by 0.01 eV on average and 0.08 at most with a finer k-mesh (15 holes, in PBEsol); by 0.03 eV on average and 0.13 at most with a cutoff of 600 eV and exact projectors (9 holes, in r²SCAN). Between our thin slabs of one compound, the distance of the substrate's own lines from each other varies by up to about 0.4 eV (0.7 in SrTiO₃). No shift of a surface species from a free molecule was checked against measurements, and such a one also has the error of the face's vacuum level. The lines are for this coverage, and include the field of the species in the other cells. In three PBEsol tests outside metals, a quarter of the coverage moved a line by 0.14 to 0.37 eV, or 14 to 27% of the species' change to the vacuum level. A line also depends on its structure: bonds 0.02 Å shorter moved one molecule's Hf 4f by 0.22 eV.", "substrate": {"about": "Its own lines are of a hole on one atom near the clean slab's middle, which is only 5 Å under its outermost atoms, moved by their initial-state shifts to the mean of that element's atoms there.", "binding_energy_eV": {"Hf 4f7/2": {"r²SCAN": 20.8, "HSE06": 20.77, "PBEsol": 20.41}, "O 1s": {"r²SCAN": 534.71, "HSE06": 534.7, "PBEsol": 534.81}}, "standard_deviation_of_those_atoms'_levels_in_r²SCAN_eV": {"Hf": 0.02, "O": 0.16}, "electronic_permittivity_in_the_slab's_middle_in_r²SCAN": 4.3, "change_of_the_vacuum_level_from_the_clean_face's_in_r²SCAN_eV": 0.2}, "lines": [{"line": "O 1s", "atom": "O1", "which_is": "O, bonded to N and Hf of the surface", "atoms_like_it_with_itself": 1, "bond_lengths_ang": {"surface N": [1.43], "surface Hf": [2.07]}, "height_over_the_clean_face's_outermost_heavy_atom_ang": 0.8, "binding_energy_eV": {"r²SCAN": 535.71, "HSE06": 535.71, "PBEsol": 535.83}, "shifts": [{"from": "the substrate's own line", "eV": {"r²SCAN": 1.0, "HSE06": 1.02, "PBEsol": 1.02}, "initial-state_part_in_r²SCAN_eV": 0.06, "final-state_part_in_r²SCAN_eV": 0.94}, {"from": "free H2O's O bonded to 2 H", "eV": {"r²SCAN": -4.19, "HSE06": -4.19, "PBEsol": -4.07}, "initial-state_part_in_r²SCAN_eV": -0.82, "final-state_part_in_r²SCAN_eV": -3.37}], "in_r²SCAN": {"bader_charge_without_and_with_the_hole_e": [-0.73, -0.39], "species'_gain_of_bader_electrons_with_the_hole": 0.66, "correction_for_the_hole's_images_already_included_eV": 3.2}}, {"line": "Hf 4f7/2", "atom": "Hf2", "which_is": "surface Hf bonded to 5 O and N, and to O of the species", "atoms_like_it_with_itself": 1, "bond_lengths_ang": {"O": [2.02, 2.03, 2.12, 2.18, 2.3], "N": [2.24], "species O": [2.07]}, "height_over_the_clean_face's_outermost_heavy_atom_ang": -1.2, "binding_energy_eV": {"r²SCAN": 20.46, "HSE06": 20.42, "PBEsol": 20.1}, "shifts": [{"from": "the substrate's own line", "eV": {"r²SCAN": -0.34, "HSE06": -0.35, "PBEsol": -0.32}, "initial-state_part_in_r²SCAN_eV": -0.56, "final-state_part_in_r²SCAN_eV": 0.22}], "in_r²SCAN": {"bader_charge_without_and_with_the_hole_e": [2.58, 2.72], "correction_for_the_hole's_images_already_included_eV": 2.99}}, {"line": "N 1s", "atom": "N3", "which_is": "surface N bonded to 2 H and Hf, and to O of the species", "atoms_like_it_with_itself": 1, "bond_lengths_ang": {"H": [1.02, 1.02], "Hf": [2.24], "species O": [1.43]}, "height_over_the_clean_face's_outermost_heavy_atom_ang": 0.6, "binding_energy_eV": {"r²SCAN": 405.32, "HSE06": 405.34, "PBEsol": 405.34}, "in_r²SCAN": {"bader_charge_without_and_with_the_hole_e": [-0.76, -0.85], "correction_for_the_hole's_images_already_included_eV": 3.22}}, {"line": "Hf 4f7/2", "atom": "Hf4", "which_is": "surface Hf bonded to 6 O", "atoms_like_it_with_itself": 1, "bond_lengths_ang": {"O": [2.0, 2.0, 2.11, 2.14, 2.16, 2.23]}, "height_over_the_clean_face's_outermost_heavy_atom_ang": -1.7, "binding_energy_eV": {"r²SCAN": 20.89, "HSE06": 20.9, "PBEsol": 20.5}, "shifts": [{"from": "the substrate's own line", "eV": {"r²SCAN": 0.09, "HSE06": 0.12, "PBEsol": 0.09}, "initial-state_part_in_r²SCAN_eV": -0.07, "final-state_part_in_r²SCAN_eV": 0.16}], "in_r²SCAN": {"bader_charge_without_and_with_the_hole_e": [2.61, 2.75], "correction_for_the_hole's_images_already_included_eV": 2.92}}], "agreement_of_the_functionals": {"shifts_whose_sign_they_agree_on": 3, "shifts_whose_sign_they_disagree_on": 0, "other_shifts_within_0.1_eV_of_zero_in_one_or_more": 1, "their_mean_span": "0.05 eV, or 4% of the shifts' mean size"}, "clean_face's_top_atoms'_binding_energies_in_r²SCAN_eV": ["N bonded to 2 H and 2 Hf, 0.0 Å deep: 402.16", "Hf bonded to 5 O and N, 1.3 Å deep: 20.60", "O bonded to H and 2 Hf, 0.9 Å deep: 535.74", "Hf bonded to 6 O and N, 1.6 Å deep: 20.81", "O bonded to 2 Hf, 0.4 Å deep: 534.07", "O bonded to 3 Hf, 1.8 Å deep: 534.58", "O bonded to 4 Hf, 2.9 Å deep: 535.05"], "structure": {"about": "In Å, with z along the outward normal. The atoms with lines are numbered, and the rest of the species and the slab's nearest atoms follow.", "cell_ang": [[10.179, 0.0, 0.0], [0.0, 10.368, 0.0], [0.0, 0.0, 23.0]], "atoms": ["O1 0.00 0.00 0.00", "Hf2 -0.45 0.12 -2.02", "N3 -0.78 -1.17 -0.22", "Hf4 -2.65 -2.61 -2.50", "H -0.23 -2.00 -0.01", "H -1.59 -1.14 0.39", "O -4.38 -3.59 -2.71", "O -1.80 -3.88 -1.21", "O -2.12 1.01 -1.31", "O 0.69 1.69 -2.61", "O -3.67 -0.96 -1.67", "O -1.09 -1.41 -3.35", "O -3.36 -1.91 -4.42", "O 1.44 -0.95 -1.97", "O -1.58 -4.09 -3.77", "O -1.53 1.14 -3.78", "H 1.96 -0.31 -1.42", "H -3.06 -0.17 -1.45", "H -3.14 4.98 -1.29", "H -0.59 -7.37 -0.54", "Hf -2.59 2.58 -2.43", "Hf -0.52 -5.10 -2.15", "Hf -5.08 -2.97 -4.73", "Hf 0.03 2.23 -4.67", "Hf -2.18 -0.38 -5.09", "Hf 0.04 -2.97 -4.66", "H 3.28 -1.23 -0.06", "O 0.75 -3.59 -2.70"]}, "run_times": ["the ground state of a slab in VASP, in PBEsol and then r²SCAN and then HSE06, with its answer to a field (129 atoms): 2,175 s on 16 vCPUs (AMD EPYC).", "a core hole of a slab in VASP, in PBEsol and then r²SCAN and then HSE06, 4 runs (129 atoms): 1,382 to 1,578 s each on 16 vCPUs (AMD EPYC, Intel Xeon)."]}